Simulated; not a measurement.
{"formula": "Rb2AgAmBr6", "space_group": "C2/m", "property": "refractive index and optical absorption", "method": {"name": "r²SCAN+rVV10 by independent particles, moved to HSE06's gap, without excitons, local fields, phonons or spin–orbit coupling", "program": "dft", "known_error": "We have no test on magnets, and in our tests on 54 other crystals with direct gaps over 1.2 eV, it missed the refractive index measured below the gap by 3% on average."}, "notes": ["Spin–orbit coupling, which is left out, splits a partly filled f shell, and may change the gap and this spectrum markedly.", "The onsets share the error of HSE06's gap. We have no test on such magnets, and in our tests on four magnetic dioxides of actinides HSE06 missed the measured gap by 0.3 eV on average.", "Coordinates of k are in the reciprocal axes of the conventional cell.", "The remaining notes are on the crystal's structure and ground state.", "Nearly all the compounds of Am from which the hull is built are copies of like elements' compounds, so a missing competing phase is likelier than usual.", "A partly filled 5f shell has several states in r²SCAN, and a calculation can end in one that is up to 0.1 eV per atom above the lowest, with another gap and another ranking of the magnetic orders. An order of the 5f electrons can distort a crystal far more here than it really does: in our tests it strained a cubic one by 3.5%. In our tests against measurement, r²SCAN bound trivalent americium too weakly, by about 0.8 eV for each Am atom, and tetravalent by 0.4. So it can make americium divalent where it really isn't.", "The ground state's moments on americium are the spins alone, without the orbital moments that spin–orbit coupling brings. In trivalent americium, the usual kind, the orbital moment cancels the spin, so americium may really have no moment.", "r²SCAN puts the filled 5f levels of americium too high and the empty ones too low, so the real gap may be much wider than r²SCAN's, as it was by 1.5 to 2 eV in our tests of three dioxides.", "The ground state's two gaps alone don't show whether spin–orbit coupling has inverted the bands.", "r²SCAN+rVV10 can choose the wrong magnetic order, or give one to a crystal that really has none."], "caution": "Some of these results are doubtful; see the notes after them.", "values": {"refractive_index_at_long_wavelengths": 1.9, "electronic_permittivity": 3.59, "refractive_index_at_589_nm": 2.35, "refractive_index_at_589_nm_by_polarisation": {"at 7° from c": 2.08, "along b": 2.13, "nearly perpendicular to the bc plane": 2.82}, "birefringence_at_long_wavelengths": 0.141, "birefringence_at_589_nm": 0.734, "abbe_number": null, "onset_of_direct_absorption_at_1_per_μm_eV": 1.99, "onset_above_band_gap_eV": 0.07, "onset_of_direct_absorption_at_10_per_μm_eV": 2.08, "direct_absorption_at_589_nm_per_μm": 13, "efficiency_of_an_ideal_solar_cell_0.5_μm_thick_by_direct_absorption_percent": 21.6}, "structure": {"cell": {"a": 13.36, "b": 7.833, "c": 8.035, "beta": 125.54}, "sites": [["Rb", "4i", 0.2492, 0, 0.7393], ["Ag", "2a", 0, 0, 0], ["Am", "2d", 0, 0.5, 0.5], ["Br", "4i", 0.2493, 0, 0.1604], ["Br", "8j", 0.045, 0.2451, 0.2966]], "relaxed_in": "r²SCAN+rVV10", "starting_structure": "a guess, made by putting other elements into another crystal's structure, with its cell estimated from like compounds, by learned potentials and a fit to DFT's volumes"}, "ground_state": {"method": "r²SCAN+rVV10", "program": "dft", "energy_above_hull_meV_per_atom": 42, "magnetic_order": "ferromagnetic", "kind_of_order_is_decided_in_this_method": false}, "notes_on_the_results": {"notes": ["Every transition is moved up by 1.66 eV, which makes the least direct gap 1.92 eV, as in HSE06. That is also its band gap.", "The transition across r²SCAN+rVV10's least direct gap, at a point near k = (0.66, 0, −0.5), is forbidden or nearly so: its Kane energy 2|p|²/m is under 0.01 eV. No transition at that point up to 3.0 eV higher has a mean Kane energy of 1 eV.", "The polarisations' onsets lie close together: their spread, from where one reaches 1 per μm to where all do, is 0.04 eV.", "Up to 9 eV, the mean ε₂, smoothed by 0.1 eV, has 6 peaks, of which the lowest in energy and the most prominent are 2.0 at 2.2 eV, 0.75 at 3.8 eV, 3.5 at 7.6 eV and 4.6 at 8.5 eV.", "Light of 589 nm lies above the direct gap, so the index there is the real part of a complex one, which we haven't tested and which can change fast with the wavelength. The mean index doesn't rise from 656 nm to 486, where it is 2.15 and 1.87, so it has no Abbe number.", "Sunlight (AM1.5G) offers 16.4 mA/cm² above the band gap of 1.92 eV, of which a film 500 nm thick on a mirror, with no reflection at its front, absorbs 14.5. With only the radiative loss of a perfect absorber with that gap, a film's efficiency would be 21.6%. That is as uncertain as the absorption near the edge.", "The shift exceeds the gap that it corrects, so the strength of the absorption near the edge is uncertain. Where that absorption is strong, the index is uncertain too, even at long wavelengths. In a magnet one shift for all transitions is crude, and those within an ion's own shell, which colour many such crystals, are missing. With Am, spin–orbit coupling could lower the edge by anything from almost nothing to about 1.2 eV, and no value from this spectrum is corrected for that. If p, d or f levels of Am form a band edge, spin–orbit coupling mixes them, which can brighten a weak or forbidden transition, though not one that parity forbids. r²SCAN+rVV10 misplaces the f levels of Am, so the transitions from or to them are unreliable.", "The remaining notes are on the crystal's structure and ground state.", "The crystal's relaxation began in space group Fm-3m with 10 atoms in the primitive cell, and didn't keep that symmetry.", "The magnetic order is undecided, since an order that lay near or below parallel spins in rougher runs has no final run on this structure."]}, "run_times": {"this_property": ["HSE06 single point with band energies, 2 runs (10 atoms, 3×3×3 k-mesh, bands at 6 k-points, spin-polarised): 7.4 to 9.0 min each on 16 vCPUs (Intel Xeon).", "PBEsol+U single point, 3 runs (10 atoms, 2×2×2 k-mesh, spin-polarised): 20 to 63 s each on 4 vCPUs (Intel Xeon), summing to 1.8 min.", "PBEsol+U search for the lowest filling of the orbitals (10 atoms, 2×2×2 k-mesh, spin-polarised, light settings): 2.7 min on 4 vCPUs (Intel Xeon).", "r²SCAN+rVV10 single point with independent-particle optics, 2 runs (10 atoms, 5×5×5 k-mesh, spin-polarised): 2.2 min (1 k-point for the optics, 26 empty bands) and 13 min (71 empty bands, k·p interpolation between the k-points) on 16 vCPUs (Intel Xeon).", "Together these used 8.6 vCPU-hours."]}}